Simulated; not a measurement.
{"formula": "Na3B3O4(OH)4", "space_group": "Cc", "property": "Seebeck coefficient against doping and temperature", "of": {"carriers": "electrons"}, "method": {"name": "Boltzmann equation at a constant relaxation time, on r²SCAN's bands with spin–orbit coupling", "program": "The DFT code and BoltzTraP2 26.3.1", "known_error": "In our only tests with gaps over 1 eV in r²SCAN, on three oxides and TiCoSb, whose gaps reach 2.2 eV, it fell short of all 14 measured coefficients, typically by a third."}, "notes": ["BoltzTraP2 interpolated the bands from 114 k-points that symmetry leaves distinct, and misses further points near the edges by about 1 meV.", "Each mass is that of one parabolic band with as many electrons and the same conductivity or Seebeck coefficient.", "The values without an axis are for grains of all orientations side by side. In so low a symmetry the axes are the conductivity's principal ones, which are found anew at each doping and temperature.", "While one sign of carrier conducts, the coefficient depends on how the relaxation time changes with energy, and not on its length. The second set of values has scattering in proportion to the density of states, which in doped crystals missed measurements by more, nearly always falling short, and sometimes had the wrong sign.", "The highest power factor is sought among the dopings of 10¹⁷ to 10²¹ per cm³ that give the coefficient the carriers' own sign, and leave the Fermi level within 0.5 eV of the gap.", "Doping only moves the Fermi level in the static crystal's bands, which is crude at 10²¹ per cm³. Phonon drag and polarons are left out, and whether the crystal can be so doped or so heated isn't calculated.", "The remaining notes are on the crystal's structure and ground state.", "The gap in r²SCAN is typically 20 to 30% too narrow, by our tests."], "caution": "Some of these results are doubtful; see the notes after them.", "structure": {"cell": {"a": 12.804, "b": 7.696, "c": 6.932, "beta": 98.44}, "sites": [["Na", "4a", 0, 0.0122, 0], ["Na", "4a", 0.09, 0.4079, 0.4232], ["Na", "4a", 0.3447, 0.0905, 0.5342], ["H", "4a", 0.0459, 0.2728, 0.8571], ["H", "4a", 0.1473, 0.0405, 0.3159], ["H", "4a", 0.206, 0.2256, 0.8372], ["H", "4a", 0.3812, 0.2492, 0.8915], ["B", "4a", 0.1977, 0.2181, 0.1355], ["B", "4a", 0.2868, 0.4874, 0.6909], ["B", "4a", 0.3973, 0.2387, 0.1906], ["O", "4a", 0.1187, 0.1465, 0.2502], ["O", "4a", 0.1616, 0.1682, 0.9273], ["O", "4a", 0.1956, 0.4109, 0.1528], ["O", "4a", 0.2811, 0.3139, 0.7], ["O", "4a", 0.3003, 0.1469, 0.2062], ["O", "4a", 0.3846, 0.4294, 0.2186], ["O", "4a", 0.4352, 0.2119, 1.0004], ["O", "4a", 0.4769, 0.1684, 0.3455]], "relaxed_in": "r²SCAN", "starting_structure": "a measured one from the Crystallography Open Database"}, "values": {"net_doping_per_cm3": [1e+18, 1e+19, 1e+20, 1e+21], "seebeck_coefficient_microvolt_per_K": {"300 K": [-417, -225, -75, null], "600 K": [-507, -311, -134, null], "900 K": [-560, -363, -177, null]}, "seebeck_coefficient_with_scattering_by_density_of_states_microvolt_per_K": {"300 K": [-367, -181, -50, null], "600 K": [-459, -264, -97, null], "900 K": [-511, -315, -134, null]}, "seebeck_coefficient_by_axis_microvolt_per_K": {"best conducting": {"300 K": [-417, -225, -75, null], "600 K": [-507, -311, -134, null], "900 K": [-560, -363, -177, null]}, "second": {"300 K": [-417, -225, -75, null], "600 K": [-507, -311, -133, null], "900 K": [-560, -363, -177, null]}, "third": {"300 K": [-416, -225, -75, null], "600 K": [-507, -311, -134, null], "900 K": [-560, -363, -177, null]}}, "conductivity_over_relaxation_time_1e18_per_ohm_m_s": {"300 K": [0.051, 0.5, 4.9, null], "600 K": [0.049, 0.49, 4.8, null], "900 K": [0.048, 0.48, 4.7, null]}, "conductivity_over_relaxation_time_by_axis_1e18_per_ohm_m_s": {"best conducting": {"300 K": [0.058, 0.58, 5.6, null], "600 K": [0.057, 0.56, 5.5, null], "900 K": [0.055, 0.55, 5.4, null]}, "second": {"300 K": [0.047, 0.47, 4.6, null], "600 K": [0.046, 0.46, 4.5, null], "900 K": [0.045, 0.45, 4.4, null]}, "third": {"300 K": [0.047, 0.46, 4.5, null], "600 K": [0.046, 0.45, 4.4, null], "900 K": [0.044, 0.44, 4.4, null]}}, "fermi_level_above_the_conduction_band_bottom_eV": {"300 K": [-0.06, 0.01, 0.14, null], "600 K": [-0.17, -0.05, 0.12, null], "900 K": [-0.31, -0.13, 0.09, null]}, "conductivity_mass_in_electron_masses": {"300 K": [0.56, 0.56, 0.57, null], "600 K": [0.57, 0.57, 0.58, null], "900 K": [0.58, 0.58, 0.6, null]}, "seebeck_mass_in_electron_masses": {"300 K": [0.55, 0.55, 0.56, null], "600 K": [0.56, 0.56, 0.56, null], "900 K": [0.56, 0.56, 0.56, null]}, "highest_power_factor_over_relaxation_time_1e10_W_per_m_K2_s": {"300 K": 3.1, "600 K": 8.6, "900 K": 16}, "doping_at_that_power_factor_per_cm3": {"300 K": 4e+19, "600 K": 1e+20, "900 K": 2e+20}, "seebeck_coefficient_at_that_power_factor_microvolt_per_K": {"300 K": -130, "600 K": -136, "900 K": -135}, "gap_of_these_bands_eV": 5.48}, "ground_state": {"method": "r²SCAN", "program": "dft", "energy_above_hull_meV_per_atom": 1, "magnetic_order": "none"}, "notes_on_the_results": {"notes": ["The bands have a gap of 5.48 eV, against a gap of 5.48 eV without spin–orbit coupling.", "Within 0.3 eV of their bottom, the conduction bands have minima at Γ (one valley).", "A null Seebeck coefficient at one doping is where the Fermi level would lie over 0.5 eV beyond the gap, which wasn't calculated."]}, "run_times": {"this_property": ["r²SCAN+SOC single point with band energies, 3 runs (36 atoms, 30 k-points): from 44 s (bands at 32 k-points) to 79 s (bands at 40 k-points) on 16 vCPUs (Intel Xeon), summing to 3.4 min.", "BoltzTraP2, band interpolation and Boltzmann transport (36 atoms, 26 bands, 114 irreducible k-points): 6 s on 4 vCPUs (Intel Xeon).", "BoltzTraP2, band interpolation and search for valleys (36 atoms, 26 bands, 114 irreducible k-points): 2 s on 4 vCPUs (Intel Xeon).", "Together these used 54 vCPU-minutes."]}}